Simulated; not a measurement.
{"formula": "Mg4AgAu5", "space_group": "P4/mmm", "property": "plasma frequency and Fermi velocity", "method": {"name": "r²SCAN", "program": "The DFT code and BoltzTraP2 26.3.1", "known_error": "In our tests on 28 metals, its plasma frequencies missed the measured ones by 13% in the median and were mostly too high, most of all in the magnets Fe and FeSn, at 1.7 and 2.6 times the measured."}, "notes": ["BoltzTraP2 interpolated the bands from 1890 irreducible k-points. The sums over the Fermi surface are at 300 K, without spin–orbit coupling. The plasma frequency is Drude's, unscreened. All electrons are taken to have one mean free path λ, which isn't calculated. Correlations that make electrons heavier are left out."], "structure": {"cell": {"a": 3.274, "c": 16.309}, "sites": [["Mg", "2g", 0, 0, 0.1983], ["Mg", "2g", 0, 0, 0.3995], ["Ag", "1a", 0, 0, 0], ["Au", "1d", 0.5, 0.5, 0.5], ["Au", "2h", 0.5, 0.5, 0.1046], ["Au", "2h", 0.5, 0.5, 0.2997]], "relaxed_in": "r²SCAN", "starting_structure": "a calculated one from the Alexandria database"}, "values": {"plasma_frequency_eV": 7.84, "rms_fermi_velocity_1e5_m_per_s": 12.5, "resistivity_times_mean_free_path_1e-16_ohm_m2": 10.4, "lowest_plasma_frequency_eV": 7.66, "highest_plasma_frequency_eV": 7.92, "resistivity_times_mean_free_path_along_best_axis_1e-16_ohm_m2": 9.88, "resistivity_times_mean_free_path_along_worst_axis_1e-16_ohm_m2": 11.6}, "ground_state": {"method": "r²SCAN", "program": "dft", "energy_above_hull_meV_per_atom": 6, "magnetic_order": "none"}, "notes_on_the_results": {"notes": ["The plasma frequency is 7.92 eV in the ab plane and 7.66 along c, with a root mean square of 7.84. On their own k-mesh, these sums have 0.26 states per eV and atom at the Fermi level.", "The resistivity times λ is 9.88 × 10⁻¹⁶ Ω m² in the ab plane and 11.6 along c, with a harmonic mean of 10.4."]}, "run_times": {"this_property": ["r²SCAN single point with band energies (10 atoms, 288 k-points, bands at 56 k-points): 20 s on 4 vCPUs (AMD EPYC).", "r²SCAN single point with band energies, 9 runs (10 atoms, 288 k-points): from 11 s (bands at 128 k-points) to 23 s (bands at 945 k-points) on 16 vCPUs (AMD EPYC), summing to 2.6 min.", "BoltzTraP2, band interpolation and Boltzmann transport, 5 runs (10 atoms, 8 bands): from 17 s (304 irreducible k-points) to 48 s (1,890 irreducible k-points) on 4 vCPUs (Intel Xeon), summing to 2.0 min.", "Together these used 52 vCPU-minutes."]}}